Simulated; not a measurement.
{"material": "amorphous Fe₅₂Co₃₄B₁₄", "nominal_atomic_percent": {"B": 14.0, "Co": 34.0, "Fe": 52.0}, "how_its_cells_were_made": "The learned potential PET-OMat-S 1.0 cooled 4 melts of about 100 atoms (starting temperature 2600 to 2800 K) at 71 to 77 K/ps, with its pressure corrected to DFT's, to 45% of their starting temperature, and then to 300 K in a few ps. VASP, in r²SCAN at one k-point, with collinear spin from a ferromagnetic start, then relaxed each glass's atoms and volume at 0 K. So fast a quench leaves more disorder than a real glass has, and the composition may really crystallise or unmix.", "cell": "Number 2 of 4. One cell's values scatter about the glass's.", "atoms_in_the_cell": {"B": 14, "Co": 34, "Fe": 52}, "structure": {"method": "A learned potential's quench, relaxed in r²SCAN by VASP.", "cubic_cell_side_angstrom": 10.233, "positions_angstrom": {"B": [[1.84, 1.98, 0.81], [7.46, 5.85, 1.72], [1.69, 9.31, 1.98], [9.83, 4.01, 9.54], [0.87, 4.28, 2.63], [6.14, 5.43, 0.54], [1.67, 1.85, 7.8], [4.01, 1.54, 3.19], [1.19, 8.08, 9.45], [4.91, 2.26, 9.32], [9.15, 7.67, 3.96], [6.02, 6.44, 4.65], [8.51, 1.67, 7.71], [9.03, 1.01, 0.83]], "Co": [[1.55, 4.28, 9.05], [0.53, 1.56, 9.5], [4.07, 2.75, 5.29], [2.31, 0.96, 5.98], [4.18, 3.77, 3.32], [2.88, 8.75, 0.11], [7.86, 6.13, 3.94], [6.51, 1.37, 8.39], [9.49, 7.43, 9.82], [7.41, 8.63, 3.2], [2.91, 2.16, 9.43], [8.51, 2.45, 9.6], [1.18, 9.03, 5.93], [4.22, 6.19, 3.79], [0.54, 0.71, 4.42], [9.94, 2.85, 3.65], [7.91, 7.63, 7.78], [6.46, 9.03, 8.96], [8.23, 4.87, 0.13], [7.92, 10.1, 6.91], [0.04, 0.75, 7.02], [3.41, 9.05, 6.32], [4.99, 8.46, 4.46], [0.34, 5.35, 0.87], [5.26, 7.18, 6.49], [1.04, 7.56, 1.28], [0.98, 2.75, 5.69], [3.53, 5.76, 7.74], [2.17, 5.93, 2.56], [8.43, 0.85, 3.05], [7.2, 7.14, 0.01], [1.08, 5.21, 6.62], [4.23, 5.31, 1.53], [6.33, 1.84, 6.11]], "Fe": [[5.35, 10.13, 2.72], [7.69, 3.65, 7.51], [6.42, 3.48, 9.87], [10.02, 8.73, 7.9], [5.32, 8.9, 0.78], [5.67, 9.62, 6.86], [7.74, 2.62, 1.74], [6.08, 2.08, 3.51], [2.38, 6.27, 10.03], [6.94, 0.09, 4.7], [4.08, 1.32, 7.39], [9.8, 7.03, 5.94], [2.39, 3.94, 1.16], [5.92, 7.04, 2.32], [0.39, 9.67, 0.2], [7.89, 9.24, 0.98], [8.87, 4.53, 2.6], [4.15, 4.34, 9.55], [8.98, 7.06, 1.9], [3.14, 0.48, 1.42], [4.72, 6.83, 10.16], [2.02, 9.94, 8.35], [10.22, 3.01, 1.12], [6.28, 4.42, 2.43], [2.1, 2.43, 3.14], [6.46, 1.01, 0.53], [4.53, 2.47, 1.24], [1.69, 7.24, 7.69], [2.17, 4.5, 4.57], [7.3, 5.74, 6.33], [3.48, 8.02, 2.34], [9.28, 5.67, 8.16], [4.07, 8.1, 8.34], [8.56, 0.06, 9.16], [9.26, 4.44, 5.52], [4.65, 5.03, 5.74], [0.2, 5.89, 3.86], [6.78, 3.91, 4.89], [5.31, 3.54, 7.5], [6.18, 5.77, 8.5], [7.31, 8.0, 5.48], [2.78, 3.53, 7.12], [4.57, 0.54, 5.01], [8.67, 1.89, 5.48], [10.06, 3.17, 7.63], [9.77, 9.2, 2.52], [4.49, 0.17, 9.38], [2.68, 10.05, 3.74], [2.63, 6.9, 5.38], [9.24, 9.46, 5.06], [1.14, 8.09, 3.78], [0.64, 0.94, 2.04]]}}, "density": {"method": "The volume that VASP's r²SCAN gave after the learned potential's quench.", "known_error": "Against 31 measured amorphous metals it was 3% high on average, and its root-mean-square error in a change was 9%.", "g_per_cm3": 7.84}}